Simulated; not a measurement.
{"formula": "Sc4Ru3Cu", "space_group": "P4/mmm", "property": "plasma frequency and Fermi velocity", "method": {"name": "r²SCAN", "program": "The DFT code and BoltzTraP2 26.3.1", "known_error": "In our tests on 28 metals, its plasma frequencies missed the measured ones by 13% in the median and were mostly too high, most of all in the magnets Fe and FeSn, at 1.7 and 2.6 times the measured."}, "notes": ["BoltzTraP2 interpolated the bands from 2431 irreducible k-points. The sums over the Fermi surface are at 300 K, without spin–orbit coupling. The plasma frequency is Drude's, unscreened. All electrons are taken to have one mean free path λ, which isn't calculated. Correlations that make electrons heavier are left out."], "values": {"plasma_frequency_eV": 4.82, "rms_fermi_velocity_1e5_m_per_s": 5.49, "resistivity_times_mean_free_path_1e-16_ohm_m2": 12.9, "lowest_plasma_frequency_eV": 4.68, "highest_plasma_frequency_eV": 5.09, "resistivity_times_mean_free_path_along_best_axis_1e-16_ohm_m2": 12.9, "resistivity_times_mean_free_path_along_worst_axis_1e-16_ohm_m2": 13.0}, "structure": {"cell": {"a": 4.527, "c": 6.394}, "sites": [["Sc", "4i", 0, 0.5, 0.2445], ["Ru", "1a", 0, 0, 0], ["Ru", "1b", 0, 0, 0.5], ["Ru", "1c", 0.5, 0.5, 0], ["Cu", "1d", 0.5, 0.5, 0.5]], "relaxed_in": "r²SCAN", "starting_structure": "a calculated one from the Alexandria database"}, "ground_state": {"method": "r²SCAN", "program": "dft", "energy_above_hull_meV_per_atom": 0, "magnetic_order": "none"}, "notes_on_the_results": {"notes": ["The plasma frequency is 4.68 eV in the ab plane and 5.09 along c, with a root mean square of 4.82. On their own k-mesh, these sums have 0.48 states per eV and atom at the Fermi level.", "The resistivity times λ is 12.9 × 10⁻¹⁶ Ω m² in the ab plane and 13.0 along c, with a harmonic mean of 12.9."]}, "run_times": {"this_property": ["r²SCAN single point with band energies, 2 runs (8 atoms, 360 k-points): 16 s (bands at 63 k-points) and 16 s (bands at 165 k-points) on 4 vCPUs (AMD EPYC).", "r²SCAN single point with band energies, 8 runs (8 atoms, 360 k-points): from 7 s (bands at 366 k-points) to 18 s (bands at 1,215 k-points) on 16 vCPUs (AMD EPYC), summing to 99 s.", "BoltzTraP2, band interpolation and Boltzmann transport, 5 runs (8 atoms, 6 bands): from 6 s (63 irreducible k-points) to 50 s (2,431 irreducible k-points) on 4 vCPUs (AMD EPYC), summing to 80 s.", "Together these used 34 vCPU-minutes."]}}